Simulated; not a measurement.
{"formula": "Dy2FeGa8", "space_group": "P4/mmm", "property": "electric field gradients and quadrupole couplings", "method": {"name": "r²SCAN", "program": "our DFT code", "known_error": "In our tests on 74 crystals, none a known magnet or with a U, 83 quadrupole couplings lay typically 10% from the measured ones, but small ones can be far off, and in four salts with nearly degenerate d orbitals Fe's Mössbauer splittings were mostly 1.6 to 3 times too large."}, "notes": ["The gradients are for atoms at rest. Vzz is the tensor's principal value of largest size. A coupling is the size of eQVzz/h, for the isotope's tabulated quadrupole moment Q (Stone, IAEA, INDC(NDS)-0833, 2021). A site's number counts its element's sites in the structure's order.", "The gradients are those of the magnetic state, whose order, uneven filling of the orbitals or slight distortion can give a site a gradient or an asymmetry that the structure's symmetry forbids. Where it makes a site's atoms differ, the largest is given. An NQR line leaves out the hyperfine field of that order, which would split it.", "In our tests on five metals of lanthanides with 4f in the core, each relaxed in both codes, our DFT code's and VASP's gradients at atoms other than the lanthanide and Pt differed by up to a quarter, and small ones and their asymmetries by more.", "Any hyperfine field from the 4f moments of Dy is left out.", "The remaining notes are on the crystal's structure and ground state.", "Dy is calculated as trivalent, with its 4f electrons held in the core, so their moment and levels are left out. Its PAW file is pslibrary's, regenerated with an added f projector that was set by agreement with VASP.", "r²SCAN puts the magnetic metals Cr, Fe and Co too low in energy beside many of their compounds, so one that has been made can seem unstable, most of all where that element is among its competing phases.", "r²SCAN can give a metal moments that are too large, or that the real one lacks, and can choose the wrong order."], "caution": "Some of these results are doubtful; see the notes after them.", "structure": {"cell": {"a": 4.21, "c": 11.09}, "sites": [["Dy", "2g", 0, 0, 0.3077], ["Fe", "1a", 0, 0, 0], ["Ga", "2e", 0, 0.5, 0.5], ["Ga", "2h", 0.5, 0.5, 0.3061], ["Ga", "4i", 0, 0.5, 0.1174]], "relaxed_in": "r²SCAN", "starting_structure": "a calculated one from the Materials Project"}, "values": {"sites": {"Dy": {"Vzz_1e21_V_per_m2": null}, "Fe": {"Vzz_1e21_V_per_m2": 0.9, "asymmetry": 0.0}, "Ga1": {"Vzz_1e21_V_per_m2": 7.22, "asymmetry": 0.01, "Vzz_axis": "at right angles to c", "isotope": "69Ga", "quadrupole_coupling_size_MHz": 29.8, "highest_NQR_line_MHz": 14.9}, "Ga2": {"Vzz_1e21_V_per_m2": 6.84, "asymmetry": 0.0, "Vzz_axis": "along c", "isotope": "69Ga", "quadrupole_coupling_size_MHz": 28.3, "highest_NQR_line_MHz": 14.1}, "Ga3": {"Vzz_1e21_V_per_m2": 12.1, "asymmetry": 0.42, "Vzz_axis": "at right angles to c", "isotope": "69Ga", "quadrupole_coupling_size_MHz": 50.1, "highest_NQR_line_MHz": 25.8}}}, "ground_state": {"method": "r²SCAN", "program": "our DFT code", "energy_above_hull_meV_per_atom": 16, "magnetic_order_without_4f_moments": "antiferromagnetic"}, "notes_on_the_results": {"notes": ["In 10²¹ V/m², Vzz comes out as −0.76 (asymmetry 0.00) at Dy. That isn't given as a value, since the 4f electrons are frozen as a round shell, which leaves out their own gradient.", "By Löwdin's projections, Ga1's p orbital along the axis of Vzz holds 0.55 electrons, and the two across it 0.71 each on average; Ga2's p orbital along the axis of Vzz holds 0.57 electrons, and the two across it 0.71 each on average; Ga3's p orbital along the axis of Vzz holds 0.54 electrons, and the two across it 0.78 each on average. These counts move charge from anions to cations, so they compare only between sites with like neighbours, and to about 0.03 electron. In our tests such counts followed large changes of a gradient, but not always those of about 10%.", "At Fe, a coarser mesh of k-points may change the gradient by up to a quarter, or by 0.04 × 10²¹ V/m² where it is small."]}, "run_times": {"this_property": ["Our DFT code, r²SCAN single point with electric field gradients, 2 runs (22 atoms, spin-polarised): 39 s (243 k-points) and 2.0 min (512 k-points) on 16 vCPUs (AMD EPYC).", "Our DFT code, r²SCAN single point (22 atoms, 243 k-points, spin-polarised): 64 s on 16 vCPUs (AMD EPYC).", "Together these used 59 vCPU-minutes."]}}